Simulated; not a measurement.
{"reaction": "Hf(NiPr2)(OMe)3 → HfH(OMe)3 + iPrN=CMe2", "what": "β-Hydride elimination from NiPr2 in (diisopropylamido)trimethoxohafnium, in the gas", "ligands": {"NiPr2": "diisopropylamido", "OMe": "methoxo"}, "about": "Each species is calculated as one uncharged molecule in vacuum, in its lowest form found, whatever its form in a real solid, liquid or vapour. Molecules are chosen to fill series, and some have never been made.", "series": ["β-Hydride elimination from NiPr2 in M(NiPr2)(OMe)3, in the gas", "β-Hydride elimination from X in Hf(OMe)3X, in the gas", "β-Hydride elimination from NiPr2 in Hf(NiPr2)Z3, in the gas"], "method": {"program": "The DFT code, in Gaussian basis sets, with all electrons and scalar relativity (X2C).", "structures": "Shapes, conformers and spins were searched with the learned potential OrbMol-v2. The lowest few of each spin were then relaxed in PBE0-D3(BJ), which also gave the harmonic vibrations. That used x2c-TZVPPall on C and H, and the energies' basis on other atoms.", "energies": "Single points on those structures, each with a search for lower electronic states, in x2c-TZVPPall (quadruple zeta from K on) with added diffuse functions, and with no counterpoise correction. Open shells are unrestricted, and so is a singlet where that lowers it. Each species has the spin that is lowest in ωB97M-V, which is the main method. ωB97M(2) is a double hybrid.", "CCSD(T)": "On restricted Hartree–Fock orbitals, in x2c-TZVPPall, plus MP2's change on going to x2c-QZVPPall with added diffuse functions. Hf to Hg instead have cc-pwCVTZ-PP and cc-pwCVQZ-PP, with core potentials. The valence is correlated, with any shells just under it, and the rest is frozen. It isn't extrapolated to a complete basis.", "thermal_terms": "An ideal gas at 1 bar, of rigid rotors with PBE0-D3(BJ)'s unscaled harmonic vibrations. The entropy of modes under about 100 cm⁻¹ is damped by Grimme's formula. Only one conformer counts, so entropies and free energies of floppy molecules are rough. All the methods share these terms, and the spin–orbit shift.", "charges_and_bond_orders": "Intrinsic charges and spin populations come from the DFT code's own form of intrinsic atomic orbitals, and bond orders are Wiberg–Mayer indices in similar orbitals.", "spin_orbit_coupling": "Its shift is that of self-consistent two-component PBE0, in a triple-zeta basis with spin–orbit core potentials on heavy atoms. A light degenerate radical has its first-order lowering instead, and a free F, Cl or Br atom has its hydride's shift plus that lowering (an atom's from the DFT code's built-in PBE atom)."}, "check_against_measurements": "This kind of step is unchecked, as the check had no such case. On 16 measured enthalpies of reductive elimination (of H2, CH4, SiH4 or a halogen, mostly from groups 13 and 14), ωB97M-V is off by a mean of 11 kJ/mol (3.7%), and passes the marks that were set beforehand.", "check_of_the_search": "Of 139 random reactions that were searched again, with 2.5 times the effort and other random starts, 0 of 263 species and 2 of 32 saddles came out over 4 kJ/mol lower. The largest fall in a barrier was 41 kJ/mol (13%). The reaction enthalpies moved by a mean of 0.1 kJ/mol (0.04%). That leaves out 1 whose repeat hadn't ended.", "products_less_reactants": {"enthalpy_at_298_K_kJ_per_mol": {"ωB97M-V": 162.1, "PBE0-D3(BJ)": 166.8, "r²SCAN-D4": 162.2, "ωB97M(2)": 167.6, "CCSD(T)": 169.2}, "agreement": "The 5 values agree on its sign. They span 7 kJ/mol, or 4% of ωB97M-V's.", "its_parts_kJ_per_mol": {"ωB97M-V electronic energy": 179.5, "spin–orbit shift": 0.0, "PBE0-D3(BJ) zero-point energy": -18.1, "heating to 298 K": 0.6}, "PBE0-D3(BJ)_entropy_at_298_K_J_per_mol_K": 191, "ωB97M-V_Gibbs_energy_at_1_bar_kJ_per_mol": {"298 K": 105, "500 K": 64, "700 K": 23}, "D3(BJ)_dispersion's_part_of_PBE0's_value_kJ_per_mol": 28.7}, "barrier": {"path": "One step, in the reactant's spin, in which a hydrogen moves from the ligand's β carbon to the centre, through a four-membered ring. No other mechanism was searched, and one may be faster.", "search": "It's the lowest found in 48 tries with the learned potential OrbMol-v2, refined in PBE0-D3(BJ). Only the potential's own saddle, which lies close by, was followed downhill to both sides.", "check_against_measurements": "This reaction counts as unchecked, as the check had too few cases like it. A check on 9 measured activation energies (of β-hydride elimination from alkyls of B, Al and Ga, and of the decay of SiH4, Si2H6 and GeH4) missed its marks, as only 5 gave a saddle in PBE0. With ωB97M-V added for such saddles, 9 of the same cases give one, and ωB97M-V is off by a mean of 10 kJ/mol (6.3%), and most on Si2H6, whose saddle lies under its products. Its changes between like molecules are 83% off, and too few are clear for a verdict.", "notes": ["In enthalpy the saddle lies below the separate products, so parting those takes more than this barrier."], "from_the_separate_reactants_to_the_saddle_without_tunnelling": {"enthalpy_at_298_K_kJ_per_mol": {"ωB97M-V": 159.8, "PBE0-D3(BJ)": 162.9, "r²SCAN-D4": 152.1, "ωB97M(2)": 162.2, "CCSD(T)": 166.8}, "agreement": "The 5 values agree on its sign. They span 15 kJ/mol, or 9% of ωB97M-V's.", "its_parts_kJ_per_mol": {"ωB97M-V electronic energy": 175.5, "spin–orbit shift": 0.0, "PBE0-D3(BJ) zero-point energy": -13.4, "heating to 298 K": -2.3}, "PBE0-D3(BJ)_entropy_at_298_K_J_per_mol_K": -20, "ωB97M-V_Gibbs_energy_at_1_bar_kJ_per_mol": {"298 K": 166, "500 K": 167, "700 K": 168}, "D3(BJ)_dispersion's_part_of_PBE0's_value_kJ_per_mol": -1.2}, "saddle_in_PBE0-D3(BJ)": {"imaginary_wavenumber_cm⁻¹": 254, "breaking": [{"bond": "C–H", "length_Å": 1.994, "order": 0.17}, {"bond": "Hf–N", "length_Å": 2.317, "order": 0.41}], "forming": [{"bond": "Hf–H", "length_Å": 1.975, "order": 0.5}], "moving_hydrogen's_intrinsic_charge_e": -0.37, "centre's_intrinsic_charge_e": 1.46, "atoms_Å": "Hf 0.000 0.000 0.000; C -2.367 -0.841 1.990; C -2.603 0.139 0.878; C -3.970 0.045 0.271; N -1.824 1.185 0.799; C -2.275 2.331 -0.004; C -2.021 2.152 -1.500; C -1.605 3.585 0.524; H -3.050 -0.561 2.801; H -1.352 -0.793 2.379; H -2.596 -1.859 1.681; H -1.642 -1.002 -0.445; H -4.266 -0.998 0.189; H -4.040 0.512 -0.706; H -4.678 0.544 0.942; H -3.355 2.438 0.144; H -2.517 2.946 -2.060; H -2.395 1.196 -1.872; H -0.955 2.213 -1.721; H -1.845 3.733 1.577; H -0.523 3.496 0.428; H -1.941 4.460 -0.036; C 1.714 2.388 -1.251; O 0.941 1.675 -0.350; H 2.584 2.828 -0.751; H 1.143 3.212 -1.702; H 2.076 1.745 -2.063; C 1.899 -1.406 2.188; O 0.823 -0.855 1.506; H 2.451 -2.107 1.553; H 1.548 -1.952 3.070; H 2.592 -0.628 2.523; C 0.570 -1.746 -2.638; O 0.708 -0.903 -1.548; H -0.455 -2.124 -2.719; H 0.818 -1.222 -3.568; H 1.244 -2.606 -2.550"}}, "rates": {"method": "Transition-state theory for this one path, with no tunnelling or recrossing. It's capped where the step or its reverse would outrun the collisions of hard spheres 5 Å across. It's the forward rate alone, in the high-pressure limit, so a small molecule at a reactor's pressure can be far slower, and a surface far faster. The rates aren't checked against measurements, and an error of 10 kJ/mol changes one 8-fold at 300 °C. The methods share their entropies, whose error can be tenfold too, and isn't in the spread.", "200 °C": {"log10_of_the_rate_per_s": {"ωB97M-V": -5.4, "PBE0-D3(BJ)": -5.8, "r²SCAN-D4": -4.6, "ωB97M(2)": -5.7, "CCSD(T)": -6.2}, "spread_across_methods_in_powers_of_ten": 1.6, "in_ωB97M-V": {"set_by": "the saddle", "ΔH_kJ_per_mol": 160, "log10_of_the_prefactor_of_exp(−ΔH/RT)_per_s": 12.2}}, "300 °C": {"log10_of_the_rate_per_s": {"ωB97M-V": -2.2, "PBE0-D3(BJ)": -2.5, "r²SCAN-D4": -1.5, "ωB97M(2)": -2.4, "CCSD(T)": -2.8}, "spread_across_methods_in_powers_of_ten": 1.3, "in_ωB97M-V": {"set_by": "the saddle", "ΔH_kJ_per_mol": 160, "log10_of_the_prefactor_of_exp(−ΔH/RT)_per_s": 12.4}}, "400 °C": {"log10_of_the_rate_per_s": {"ωB97M-V": 0.1, "PBE0-D3(BJ)": -0.1, "r²SCAN-D4": 0.7, "ωB97M(2)": 0.0, "CCSD(T)": -0.4}, "spread_across_methods_in_powers_of_ten": 1.1, "in_ωB97M-V": {"set_by": "the saddle", "ΔH_kJ_per_mol": 159, "log10_of_the_prefactor_of_exp(−ΔH/RT)_per_s": 12.5}}}, "species": [{"species": "Hf(NiPr2)(OMe)3", "name": "(diisopropylamido)trimethoxohafnium", "formula": "C9H23HfNO3", "spin": "singlet", "starts_relaxed": {"by the learned potential": 48, "by DFT, until clearly higher": 2}, "in_PBE0-D3(BJ)": {"bonds_to_the_centre": [{"ligand": "NiPr2", "count": 1, "distances_Å": {"Hf–N": 2.052}, "bond_order": 0.92, "relaxed_force_constant_N_per_m": 285, "ligand's_intrinsic_charge_e": -0.36}, {"ligand": "OMe", "count": 2, "distances_Å": {"Hf–O": 1.912}, "bond_order": 1.01, "relaxed_force_constant_N_per_m": 400, "ligand's_intrinsic_charge_e": -0.36}, {"ligand": "OMe", "count": 1, "distances_Å": {"Hf–O": 1.923}, "bond_order": 0.95, "relaxed_force_constant_N_per_m": 379, "ligand's_intrinsic_charge_e": -0.4}], "angles_degrees": {"N–Hf–O": [106, 110, 111], "O–Hf–O": [110, 111]}, "centre's_charge_e": {"intrinsic": 1.51, "Bader": 2.63}, "dipole_moment_D": 0.31, "highest_filled_level_eV": -5.79, "orbital_gap_eV": 5.55, "zero_point_energy_kJ_per_mol": 834.9, "entropy_at_298_K_J_per_mol_K": 665, "strongest_harmonic_infrared_bands_[cm⁻¹,km/mol]": [[1198, 128], [1226, 1399], [2994, 277], [3004, 134], [3068, 149]], "atoms_Å": "Hf 0.000 0.000 0.000; C -2.287 -2.010 0.654; C -2.888 -0.623 0.823; C -3.272 -0.393 2.282; N -1.986 0.403 0.318; C -2.635 1.700 0.122; C -2.528 2.161 -1.327; C -2.108 2.769 1.072; H -1.367 -2.119 1.242; H -2.061 -2.219 -0.393; H -2.977 -2.775 1.012; H -3.812 -0.596 0.224; H -3.988 -1.145 2.624; H -3.726 0.589 2.423; H -2.381 -0.447 2.913; H -3.703 1.566 0.338; H -3.069 3.097 -1.485; H -2.936 1.406 -2.001; H -1.482 2.330 -1.597; H -2.203 2.448 2.110; H -1.052 2.965 0.874; H -2.654 3.708 0.949; C 1.595 2.759 -0.795; O 0.808 1.678 -0.434; H 0.984 3.665 -0.873; H 2.075 2.589 -1.764; H 2.377 2.940 -0.051; C 1.171 -1.313 2.789; O 0.774 -0.730 1.600; H 2.036 -1.966 2.635; H 0.364 -1.918 3.220; H 1.449 -0.550 3.524; C 0.191 -2.183 -2.458; O 0.241 -1.230 -1.458; H -0.694 -2.822 -2.353; H 0.150 -1.712 -3.446; H 1.076 -2.828 -2.427"}}, {"species": "HfH(OMe)3", "name": "hydridotrimethoxohafnium", "formula": "C3H10HfO3", "spin": "singlet", "starts_relaxed": {"by the learned potential": 32, "by DFT, until clearly higher": 1}, "in_PBE0-D3(BJ)": {"bonds_to_the_centre": [{"ligand": "H", "count": 1, "distances_Å": {"Hf–H": 1.851}, "bond_order": 0.82, "relaxed_force_constant_N_per_m": 164, "ligand's_intrinsic_charge_e": -0.36}, {"ligand": "OMe", "count": 3, "distances_Å": {"Hf–O": 1.904}, "bond_order": 1.02, "relaxed_force_constant_N_per_m": 418, "ligand's_intrinsic_charge_e": -0.36}], "angles_degrees": {"H–Hf–O": [105], "O–Hf–O": [113]}, "centre's_charge_e": {"intrinsic": 1.45, "Bader": 2.54}, "dipole_moment_D": 2.69, "highest_filled_level_eV": -7.58, "orbital_gap_eV": 7.27, "zero_point_energy_kJ_per_mol": 342.3, "entropy_at_298_K_J_per_mol_K": 470, "strongest_harmonic_infrared_bands_[cm⁻¹,km/mol]": [[576, 304], [1221, 1328], [1696, 309], [3013, 320], [3082, 204]], "atoms_Å": "Hf 0.000 0.000 0.000; H -0.645 -1.471 -0.921; C 1.922 -1.091 2.434; O 1.100 -0.710 1.383; H 2.919 -0.651 2.329; H 1.503 -0.771 3.393; H 2.029 -2.180 2.454; C -2.576 1.659 1.191; O -1.543 0.902 0.658; H -2.684 2.606 0.652; H -2.390 1.884 2.247; H -3.521 1.114 1.119; C 1.710 1.853 -2.109; O 0.972 1.016 -1.285; H 2.730 1.973 -1.730; H 1.768 1.435 -3.118; H 1.248 2.843 -2.174"}}, {"species": "iPrN=CMe2", "name": "N-isopropyl-2-propanimine", "formula": "C6H13N", "smiles": "CC(C)=NC(C)C", "spin": "singlet"}], "run_times": ["search over shapes, conformers and spins, with the learned potential OrbMol-v2, 3 runs (17 to 37 atoms): 51 to 480 s each on 4 vCPUs (AMD EPYC).", "PBE0-D3(BJ) relaxations and vibrations, in the DFT code (37 atoms): 1,048 s on 16 vCPUs (AMD EPYC).", "single points in four functionals, with PBE0's charges and bond orders, in the DFT code, 2 runs (37 atoms): 347 to 356 s each on 16 vCPUs (AMD EPYC).", "PBE0-D3(BJ) relaxations and vibrations, in the DFT code, 2 runs (17 to 20 atoms): 37 to 128 s each on 8 vCPUs (AMD EPYC).", "single points in four functionals, with PBE0's charges and bond orders, in the DFT code, 2 runs (17 to 20 atoms): 65 to 82 s each on 8 vCPUs (AMD EPYC).", "PBE0 single points without and with spin–orbit coupling, in the DFT code, 2 runs (37 atoms): 41 to 43 s each on 16 vCPUs (AMD EPYC).", "CCSD(T) in a triple-zeta basis, and MP2 in a quadruple-zeta one, in the DFT code, 2 runs (37 atoms): 93 to 104 s each on one H200.", "PBE0 single points without and with spin–orbit coupling, in the DFT code (17 atoms): 7 s on 8 vCPUs (AMD EPYC).", "CCSD(T) in a triple-zeta basis, and MP2 in a quadruple-zeta one, in the DFT code, 2 runs (17 to 20 atoms): 142 to 307 s each on 16 vCPUs (AMD EPYC).", "PBE0 single points without and with spin–orbit coupling, in the DFT code (20 atoms): 14 s on 4 vCPUs (AMD EPYC).", "search for the saddle point, with the learned potential OrbMol-v2 (37 atoms): 1,874 s on 4 vCPUs (AMD EPYC).", "PBE0-D3(BJ) saddle search and vibrations, in the DFT code (37 atoms): 688 s on 16 vCPUs (Intel Xeon)."]}